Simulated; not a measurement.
{"molecule": "Ge2H4", "what": "The cross section and rate for the ionisation of digermene by electrons, with its polarisability, in the gas", "formula": "H4Ge2", "smiles": "[GeH2]=[GeH2]", "about": "Each species is calculated as one molecule in vacuum, in its lowest form found. Molecules are chosen to fill series, and some have never been made.", "series": ["The ions of the hydrides E2H4 of groups 14 and 15, in the gas"], "method": {"structure": "The lowest form found of the neutral, a singlet, from starts that the learned potential OrbMol-v2 proposed. It was relaxed in ωB97X-D3(BJ), in PySCF.", "cross_section": "The binary-encounter-Bethe (BEB) model of Kim and Rudd (Phys. Rev. A 50, 3954), a formula with no fitted constant, on the binding and kinetic energies of Hartree–Fock orbitals from PySCF 2.15.1. Those are in def2-TZVP. The level with the largest share (96%) of the orbital that ωB97X-D3(BJ)'s ion lacks is moved to ωB97M-V's vertical ionisation energy, as is any that lies above that, and the others keep Hartree–Fock's energies, which are often too deep. The rates depend strongly on those levels, so they're rougher than the peak. It's the total over all the ions that a collision gives, but leaves out excitation followed by autoionisation. Orbitals of like energies are listed together. Atoms beyond Ne have that basis uncontracted, and SBKJC core potentials, after Huo and Kim (Chem. Phys. Lett. 319, 576). Ionisation from those cores is left out.", "on_G₀W₀'s_levels": "The same sum, on ωB97X-D3(BJ)'s orbitals in that basis, with their binding energies from PySCF's G₀W₀ (density-fitted, by analytic continuation), and with no level moved. Each estimates a band of the photoelectron spectrum, without spin–orbit coupling, though beyond about 20 eV a real band often breaks up into satellites. Levels that DFT puts deeper than 40 eV only keep DFT's energies, and are marked so. A level's make-up is Löwdin's, in the free atoms' orbitals.", "dipole_and_polarisability": "ωB97M-V without its VV10 term, in PySCF, with all electrons in x2c-TZVPPall and diffuse functions. The polarisability is the electronic part alone, from the dipole in small static fields."}, "checks_against_measurements": ["On 13 measured peak cross sections of main-group molecules (etchants, CO2 and halides of Si, Ga, Ge and Sn), BEB on Hartree–Fock's levels is off by a mean of 1.54 Å² (20.6%), and it misses the limits that were set beforehand (20% in values, 50% in their differences, and 85% of those with the right sign). Its mean signed error is -9.8%, and its largest is 3.71 Å². Its differences between related molecules are 38% off, and 10 of the 11 that are clearly not zero have the right sign. On those 13, BEB on G₀W₀'s levels is off by 22.7%, and misses the limits too. On 7 more (alcohols, oxides of nitrogen and C2H2), which are too few to judge, the two are off by 12.5% and 20.6%, or 16.1% and 19.5% with a rough value for SiMe4.", "The rates, and the cross sections away from the peak, aren't checked.", "On 240 measured photoelectron bands up to 20 eV, of 50 small closed-shell molecules with no metal (matched in order), G₀W₀ is off by a mean of 0.24 eV (1.6%) and at most 1.0 eV, which passes the limit of 3% that was set beforehand. On 58 measured first bands of closed shells, many with heavy atoms, G₀W₀ is off by a mean of 0.15 eV (1.3%) and at most 0.5 eV, which passes the limit of 3% that was set beforehand. Radicals' aren't checked.", "On 16 measured polarisabilities (of hydrides, halides, three metallocenes and OsO4), ωB97M-V is off by a mean of 0.31 Å³ (3.6%), which passes the limit of 6% that was set beforehand, as do its trends. It had no case like this one, so this counts as unchecked."], "vertical_ionisation_energy_eV": {"ωB97M-V": 8.02, "PBE0-D3(BJ)": 8.07, "r²SCAN-D4": 8.14, "B2GP-PLYP-D3(BJ)": 8.11, "CCSD(T)": 8.31}, "Hartree–Fock_orbitals_[binding_eV,kinetic_eV,electrons]": [[7.6, 9.2, 2, "moved to the ionisation energy"], [11.7, 13.6, 2], [12.7, 14.4, 2], [13.5, 12.9, 2], [18.0, 10.4, 2], [21.0, 7.7, 2]], "BEB_cross_section_Å²": {"10 eV": 0.828, "12 eV": 1.6, "15 eV": 3.21, "20 eV": 5.49, "30 eV": 8.18, "50 eV": 9.43, "70 eV": 9.14, "100 eV": 8.25, "200 eV": 5.88, "500 eV": 3.18, "1000 eV": 1.86}, "its_peak": {"eV": 52, "Å²": 9.43}, "BEB_rate_coefficient_for_Maxwellian_electrons_m³_per_s": {"kT = 2 eV": {"value": 8.8e-16, "with_the_methods'_highest_and_lowest_ionisation_energies": [7.3e-16, 8.8e-16]}, "kT = 3 eV": {"value": 4.9e-15, "with_the_methods'_highest_and_lowest_ionisation_energies": [4.3e-15, 4.9e-15]}, "kT = 5 eV": {"value": 2.3e-14, "with_the_methods'_highest_and_lowest_ionisation_energies": [2.1e-14, 2.3e-14]}, "kT = 10 eV": {"value": 9e-14, "with_the_methods'_highest_and_lowest_ionisation_energies": [8.6e-14, 9e-14]}}, "on_G₀W₀'s_levels": {"G₀W₀_levels_[binding_eV,kinetic_eV,electrons,make-up]": [[8.1, 9.6, 2, "90% Ge 4p"], [11.3, 13.7, 2, "64% Ge 4p, 30% H 1s"], [12.1, 14.7, 2, "62% H 1s, 36% Ge 4p"], [12.8, 13.0, 2, "52% H 1s, 45% Ge 4p"], [16.6, 10.4, 2, "41% Ge 4s, 41% H 1s"], [18.9, 7.7, 2, "69% Ge 4s, 24% H 1s"]], "BEB_cross_section_Å²": {"10 eV": 0.793, "12 eV": 1.61, "15 eV": 3.42, "20 eV": 5.93, "30 eV": 8.8, "50 eV": 10.0, "70 eV": 9.7, "100 eV": 8.72, "200 eV": 6.19, "500 eV": 3.33, "1000 eV": 1.95}, "its_peak": {"eV": 51, "Å²": 10.1}, "BEB_rate_coefficient_for_Maxwellian_electrons_m³_per_s": {"kT = 2 eV": 8.9e-16, "kT = 3 eV": 5e-15, "kT = 5 eV": 2.4e-14, "kT = 10 eV": 9.6e-14}, "agreement": "Its first level, at 8.06 eV, is within 1% of ωB97M-V's vertical ionisation energy. Its peak is 7% above that on Hartree–Fock's levels, and its rate at kT = 3 eV is 4% above theirs."}, "in_ωB97M-V": {"dipole_moment_D": 0.01, "mean_polarisability_Å³": 12.3}, "atoms_in_ωB97X-D3(BJ)_Å": "Ge 0.000 0.000 0.000; Ge -2.172 -0.012 -0.510; H 0.774 1.313 -0.148; H 0.851 -1.186 -0.461; H -3.033 1.171 -0.059; H -2.938 -1.329 -0.360", "run_times": ["ωB97X-D3(BJ) relaxations of a neutral species, with its vibrations, and its single points in four functionals and with spin–orbit coupling, and its ions at that structure, its Hartree–Fock orbitals and its dipole in small fields, in PySCF (6 atoms): 323 s on 4 vCPUs (Intel Xeon).", "a repeat of a neutral's Hartree–Fock orbitals, in PySCF (6 atoms): 5 s on 16 vCPUs (AMD EPYC).", "ωB97X-D3(BJ) single points of a neutral and its cation, with the neutral's Hartree–Fock orbitals and G0W0 levels, in PySCF (6 atoms): 23 s on 4 vCPUs (AMD EPYC)."]}